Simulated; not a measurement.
{"formula": "BiOCl", "space_group": "P4/nmm", "property": "the gap and the moments in a hybrid functional", "method": {"name": "a hybrid functional, starting from the crystal as relaxed in r²SCAN+rVV10", "program": "dft", "settings": {"hybrid": "PBE0"}, "run_in": "PBE0", "as_run": ["The DFT code calculated the crystal as relaxed in r²SCAN+rVV10, with no atom moved, in PBE0, which has 25% exact exchange at every range, with the rest of exchange and correlation from PBE."], "in_general": "Bands and any moments are made self-consistent in the hybrid from the ground state's magnetic order, with atoms held and without spin–orbit coupling. The less a crystal screens, the more exact exchange it needs. In our tests against 125 nonmagnetic solids' measured gaps, HSE06 was mostly nearer where PBE0 gave under 5 eV, which averaged 0.5 too wide. PBE0 was nearer above. Beyond 6.5 eV both fell short. The DFT code gives the levels and the moments, and our own scripts find the band edges among them.", "caveats": ["Spin–orbit coupling, which is left out, may narrow this gap. In our tests on 266 insulators with bismuth, pooled over methods from PBE and r²SCAN to hybrids and G₀W₀, it took 0.45 eV off the gap in the median, and up to 1.7."]}, "notes": ["The DFT code calculated the crystal as relaxed in r²SCAN+rVV10, with no atom moved, in PBE0, which has 25% exact exchange at every range, with the rest of exchange and correlation from PBE."], "structure": {"origin_choice": 2, "cell": {"a": 3.887, "c": 7.377}, "sites": [["Bi", "2c", 0.25, 0.25, 0.17], ["O", "2a", 0.75, 0.25, 0], ["Cl", "2c", 0.25, 0.25, 0.6492]], "relaxed_in": "r²SCAN+rVV10", "starting_structure": "a measured one from the Crystallography Open Database"}, "values": {"band_gap_by_PBE0_in_eV": 4.27}, "notes_on_the_results": {"notes": ["Band gap (PBE0): 4.27 eV, indirect, from a point near k = (0.41, 0, 0.48) to Z. The least direct gap is 4.81 eV, at Z. Spin–orbit coupling, which is left out, may narrow this gap. In our tests on 266 insulators with bismuth, pooled over methods from PBE and r²SCAN to hybrids and G₀W₀, it took 0.45 eV off the gap in the median, and up to 1.7. r²SCAN+rVV10's own gap is 2.98 eV, and its least direct gap is 3.42 eV. Here k is in the reciprocal axes of the conventional cell."]}, "run_times": {"this_calculation": ["PBE0 single point with band energies (6 atoms, 72 k-points, bands at 4 k-points): 55 s on 16 vCPUs (AMD EPYC)."]}}